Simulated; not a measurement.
{"material": "Rh(001) on LaScO₃(001) (orthorhombic perovskite structure)", "family": "metal films on oxides and halides", "design": {"metal": "Rh(001)", "substrate": "LaScO3(001)"}, "interface": "Rh(001) on LaScO₃(001) (orthorhombic perovskite structure)", "metal_structure": "fcc", "model": "A clean film on a clean face, at 0 K. It is strained to a common cell with at least six of its atoms to a layer, and never to a smaller one or a multiple of that, even where the two lattices match, so it usually meets the face at many different sites. The work of adhesion is the work to part them, or twice the metal's surface energy if that is less. The contact angle follows from it by the Young–Dupré equation.", "method": "r²SCAN+rVV10 with PAW at 450 eV, in the DFT code. The learned potential PET-MAD searched for the face's reconstruction and the film's placing, and DFT relaxed the lowest that it found, with the ceramic's lower half held and the film's outer layers rigid. There is no dipole correction. Each material's crystal and surface energy, and an insulator's band edges, were calculated once beforehand, and aren't among this design's timed runs.", "check_against_measurements": {"summary": "The work of adhesion was compared with published wetting, mostly read at second hand (Harding 1970, Ogino 1973, Li 1992, Gladkikh 2015, and others). Nearly all is of liquid drops, whose works were divided by 0.78, the median ratio of the liquids' measured tensions to the calculated surface energies. On 46 pairs, changes were 0.73 J/m² off, against 0.84 for predicting none, but changes of substrate alone were no better than predicting none, and Fe, Co and Ni on silica came out about 1 J/m² too low. So the least change is supported only for a change of metal. A single contact angle, fitted to all pairs, does better, at 0.60. Pairs that reacted in the laboratory were left out, though some are allowed here, such as Ti on MgO. The angle was not scored, and the height and the barrier are unchecked. Three pairs that were found later, on Y₂O₃ and BaTiO₃, were missed by 0.4 to 0.6 J/m², and leave those figures nearly as they are. Only 16 of the listed crystals were compared, so the rest are unchecked, as are films of Sb, Bi and compounds.", "properties": {"work of adhesion": {"bar": "missed, with an error in a change of 0.73 J/m² where at most 0.45 was allowed, and 73% of signs right where 80% were needed", "least_change_taken_as_resolved": "0.8 J/m²"}}, "failed": {"a work of adhesion's change between two substrates": "an error in a change of 0.68 J/m², against a bar of 0.45 and 0.60 for predicting no change"}}, "work_of_adhesion_J_per_m2": 1.82, "work_to_part_J_per_m2": 1.82, "work_to_part_before_sides_relax_J_per_m2": 2.39, "work_to_part_by_PET_MAD_J_per_m2": 1.3, "contact_angle_degrees": 114, "metal_surface_energy_J_per_m2": 3.08, "ceramic_surface_energy_mean_of_both_faces_J_per_m2": 1.52, "first_layer_above_highest_ceramic_atom_angstrom": 1.63, "first_layer_to_nearest_ceramic_atom": {"Rh–O": {"least_angstrom": 2.0, "mean_angstrom": 2.53}, "Rh–La": {"least_angstrom": 2.89, "mean_angstrom": 3.42}, "Rh–Sc": {"least_angstrom": 2.87, "mean_angstrom": 3.37}}, "in_the_top_angstrom_of_a_cell_of_the_bare_face": "3 O, 2 La and 2 Sc", "area_angstrom2": 93.2, "film_principal_strains": [0.0529, -0.0507], "angle_as_laid_between_film_shortest_in_plane_bond_and_face_shortest_repeat_degrees": 29.2, "k_mesh": [5, 2, 1], "electron_barrier_with_HSE06_edges_eV": 2.72, "ceramic_HSE06_gap_on_its_mesh_eV": 5.86, "barrier_range_over_the_middle_atoms_eV": 0.43, "barrier_definition": "The bulk's HSE06 conduction edge, lined up on the electrostatic potential at the slab's middle atoms, less the slab's r²SCAN+rVV10 Fermi level. The range is the span of those atoms' line-ups. That span is between single sites of a thin, relaxed slab, and isn't the mean's error. In 173 test designs the innermost atoms alone moved the mean by at most about 0.25 eV.", "bulk_HSE06_and_r2SCAN_edges_seconds_on_16_CPUs": 309, "crystals": ["LaScO₃ is indexed in Pnma, with a = 5.776 Å, b = 8.071 Å, c = 5.665 Å, as DFT relaxed it. It started from the Crystallography Open Database's entry 1532823, which PET-MAD relaxed first."], "structure_relaxed_by_PET_MAD": {"cell_angstrom": [[5.776, 0.0, 0.0], [0.0, 16.143, 0.0], [0.0, 0.0, 28.803]], "elements": ["O", "O", "O", "O", "O", "O", "La", "La", "Sc", "Sc", "Sc", "Sc", "La", "La", "O", "O", "O", "O", "O", "O", "O", "O", "O", "O", "O", "O", "La", "La", "Sc", "Sc", "Sc", "Sc", "La", "La", "O", "O", "O", "O", "O", "O", "O", "O", "O", "O", "O", "O", "La", "La", "Sc", "Sc", "Sc", "Sc", "La", "La", "O", "O", "O", "O", "O", "O", "O", "O", "O", "O", "O", "O", "La", "La", "Sc", "Sc", "Sc", "Sc", "La", "La", "O", "O", "O", "O", "O", "O", "Rh", "Rh", "Rh", "Rh", "Rh", "Rh", "Rh", "Rh", "Rh", "Rh", "Rh", "Rh", "Rh", "Rh", "Rh", "Rh", "Rh", "Rh", "Rh", "Rh", "Rh", "Rh", "Rh", "Rh", "Rh", "Rh", "Rh", "Rh", "Rh", "Rh", "Rh", "Rh", "Rh", "Rh", "Rh", "Rh", "Rh", "Rh", "Rh", "Rh", "Rh", "Rh", "Rh", "Rh", "Rh", "Rh", "Rh", "Rh", "Rh", "Rh", "Rh", "Rh"], "positions_angstrom": [[3.713, 4.114, 5.5], [3.713, 12.186, 5.5], [3.713, 8.003, 5.502], [3.713, 16.075, 5.502], [0.271, 2.022, 5.806], [0.271, 10.094, 5.806], [2.697, 6.058, 6.321], [2.697, 14.129, 6.321], [5.529, 0.083, 6.372], [5.529, 8.155, 6.372], [5.529, 3.96, 6.371], [5.529, 12.032, 6.371], [2.684, 2.023, 6.149], [2.684, 10.094, 6.149], [0.149, 6.058, 6.53], [0.149, 14.13, 6.53], [1.631, 3.757, 7.514], [1.631, 11.828, 7.514], [1.63, 0.295, 7.516], [1.63, 8.366, 7.516], [4.666, 3.684, 8.126], [4.666, 11.755, 8.126], [4.666, 0.357, 8.128], [4.666, 8.428, 8.128], [3.124, 6.056, 8.607], [3.124, 14.128, 8.607], [0.253, 2.021, 9.157], [0.253, 10.093, 9.157], [2.876, 16.142, 9.166], [2.876, 8.07, 9.166], [2.877, 4.042, 9.165], [2.877, 12.114, 9.165], [5.584, 6.056, 9.18], [5.584, 14.127, 9.18], [2.703, 2.02, 9.693], [2.703, 10.092, 9.693], [1.18, 4.453, 10.339], [1.18, 12.525, 10.339], [1.18, 7.654, 10.339], [1.18, 15.725, 10.339], [4.061, 4.441, 10.871], [4.084, 12.564, 10.853], [4.086, 7.623, 10.848], [4.055, 15.735, 10.875], [5.563, 2.014, 11.506], [5.576, 10.096, 11.503], [2.655, 6.083, 11.952], [2.652, 14.095, 11.978], [5.759, 16.121, 12.022], [5.768, 8.066, 12.032], [5.768, 4.049, 12.007], [5.766, 12.122, 12.038], [3.113, 1.995, 12.034], [3.127, 10.102, 12.08], [0.221, 6.044, 12.561], [0.215, 14.141, 12.587], [1.73, 3.58, 13.185], [1.812, 11.815, 13.036], [1.703, 0.459, 13.232], [1.797, 8.394, 13.053], [4.614, 3.725, 13.724], [4.535, 11.745, 13.722], [4.546, 0.307, 13.708], [4.558, 8.449, 13.729], [3.089, 6.018, 14.362], [3.05, 14.172, 14.429], [5.791, 1.987, 14.858], [5.846, 10.096, 14.961], [2.8, 0.038, 14.907], [2.789, 8.046, 14.823], [2.848, 3.993, 14.821], [2.77, 12.129, 14.841], [5.526, 5.973, 14.891], [5.472, 14.19, 14.925], [3.238, 2.023, 15.384], [2.561, 10.102, 15.217], [1.106, 4.106, 15.924], [0.88, 12.365, 15.532], [0.932, 7.778, 15.614], [0.916, 16.085, 15.888], [5.671, 9.64, 17.762], [3.74, 7.971, 17.577], [6.982, 7.279, 17.55], [6.806, 12.602, 17.504], [4.26, 12.013, 17.633], [8.251, 10.167, 17.3], [5.018, 15.942, 17.509], [2.998, 14.372, 17.674], [6.12, 19.347, 17.659], [3.714, 18.42, 17.405], [7.458, 16.809, 17.686], [4.832, 21.79, 17.739], [8.222, 20.87, 17.562], [7.468, 8.887, 19.542], [5.268, 7.571, 19.576], [2.979, 6.375, 19.488], [8.331, 12.57, 19.552], [6.102, 11.364, 19.604], [3.871, 10.116, 19.542], [6.987, 15.025, 19.517], [4.801, 13.814, 19.457], [7.886, 18.705, 19.505], [5.594, 17.618, 19.494], [3.471, 16.234, 19.483], [6.547, 21.271, 19.573], [4.292, 19.987, 19.483], [5.668, 9.464, 21.409], [3.446, 8.222, 21.409], [7.0, 6.98, 21.409], [6.556, 13.189, 21.409], [4.335, 11.947, 21.409], [7.889, 10.705, 21.409], [5.223, 15.672, 21.409], [3.002, 14.43, 21.409], [6.112, 19.398, 21.409], [3.89, 18.156, 21.409], [7.445, 16.914, 21.409], [4.779, 21.881, 21.409], [8.333, 20.639, 21.409], [7.445, 8.843, 23.303], [5.223, 7.601, 23.303], [3.002, 6.359, 23.303], [8.333, 12.568, 23.303], [6.112, 11.326, 23.303], [3.89, 10.084, 23.303], [7.0, 15.051, 23.303], [4.779, 13.81, 23.303], [7.889, 18.777, 23.303], [5.668, 17.535, 23.303], [3.446, 16.293, 23.303], [6.556, 21.26, 23.303], [4.335, 20.018, 23.303]]}, "structure_relaxed_by_DFT": {"cell_angstrom": [[5.776, 0.0, 0.0], [0.0, 16.143, 0.0], [0.0, 0.0, 28.803]], "elements": ["O", "O", "O", "O", "O", "O", "La", "La", "Sc", "Sc", "Sc", "Sc", "La", "La", "O", "O", "O", "O", "O", "O", "O", "O", "O", "O", "O", "O", "La", "La", "Sc", "Sc", "Sc", "Sc", "La", "La", "O", "O", "O", "O", "O", "O", "O", "O", "O", "O", "O", "O", "La", "La", "Sc", "Sc", "Sc", "Sc", "La", "La", "O", "O", "O", "O", "O", "O", "O", "O", "O", "O", "O", "O", "La", "La", "Sc", "Sc", "Sc", "Sc", "La", "La", "O", "O", "O", "O", "O", "O", "Rh", "Rh", "Rh", "Rh", "Rh", "Rh", "Rh", "Rh", "Rh", "Rh", "Rh", "Rh", "Rh", "Rh", "Rh", "Rh", "Rh", "Rh", "Rh", "Rh", "Rh", "Rh", "Rh", "Rh", "Rh", "Rh", "Rh", "Rh", "Rh", "Rh", "Rh", "Rh", "Rh", "Rh", "Rh", "Rh", "Rh", "Rh", "Rh", "Rh", "Rh", "Rh", "Rh", "Rh", "Rh", "Rh", "Rh", "Rh", "Rh", "Rh", "Rh", "Rh"], "positions_angstrom": [[3.713, 4.114, 5.5], [3.713, 12.186, 5.5], [3.713, 8.003, 5.502], [3.713, 16.075, 5.502], [0.271, 2.022, 5.806], [0.271, 10.094, 5.806], [2.697, 6.058, 6.321], [2.697, 14.129, 6.321], [5.529, 0.083, 6.372], [5.529, 8.155, 6.372], [5.529, 3.96, 6.371], [5.529, 12.032, 6.371], [2.684, 2.023, 6.149], [2.684, 10.094, 6.149], [0.149, 6.058, 6.53], [0.149, 14.13, 6.53], [1.631, 3.757, 7.514], [1.631, 11.828, 7.514], [1.63, 0.295, 7.516], [1.63, 8.366, 7.516], [4.666, 3.684, 8.126], [4.666, 11.755, 8.126], [4.666, 0.357, 8.128], [4.666, 8.428, 8.128], [3.124, 6.056, 8.607], [3.124, 14.128, 8.607], [0.253, 2.021, 9.157], [0.253, 10.093, 9.157], [2.876, 16.142, 9.166], [2.876, 8.07, 9.166], [2.877, 4.042, 9.165], [2.877, 12.114, 9.165], [5.584, 6.056, 9.18], [5.584, 14.127, 9.18], [2.703, 2.02, 9.693], [2.703, 10.092, 9.693], [1.18, 4.453, 10.339], [1.18, 12.525, 10.339], [1.18, 7.654, 10.339], [1.18, 15.725, 10.339], [4.061, 4.425, 10.872], [4.088, 12.565, 10.837], [4.082, 7.625, 10.846], [4.051, 15.752, 10.876], [5.592, 2.009, 11.516], [5.598, 10.084, 11.519], [2.67, 6.076, 11.966], [2.66, 14.09, 11.975], [5.759, 16.118, 12.019], [5.771, 8.054, 12.024], [5.773, 4.038, 11.997], [5.769, 12.119, 12.023], [3.116, 1.98, 12.039], [3.124, 10.082, 12.089], [0.207, 6.029, 12.537], [0.193, 14.138, 12.565], [1.727, 3.577, 13.202], [1.818, 11.811, 13.007], [1.682, 0.459, 13.262], [1.78, 8.37, 13.078], [4.617, 3.71, 13.717], [4.539, 11.742, 13.686], [4.526, 0.319, 13.692], [4.562, 8.401, 13.718], [3.079, 6.002, 14.37], [3.038, 14.172, 14.406], [5.835, 1.986, 14.827], [5.886, 10.071, 14.88], [2.801, 0.028, 14.916], [2.803, 8.023, 14.836], [2.87, 3.983, 14.817], [2.792, 12.132, 14.805], [5.593, 5.959, 14.862], [5.488, 14.177, 14.894], [3.224, 2.006, 15.414], [2.574, 10.092, 15.136], [1.146, 4.111, 15.941], [0.89, 12.348, 15.461], [0.949, 7.771, 15.649], [0.866, 16.083, 15.904], [5.697, 9.666, 17.73], [3.596, 8.126, 17.686], [6.964, 7.174, 17.587], [6.814, 12.554, 17.447], [4.247, 12.067, 17.624], [8.272, 10.267, 17.199], [5.025, 15.878, 17.505], [2.905, 14.421, 17.658], [6.008, 19.463, 17.618], [3.756, 18.273, 17.455], [7.388, 16.9, 17.67], [4.748, 21.929, 17.709], [8.277, 20.736, 17.595], [7.438, 8.938, 19.496], [5.234, 7.634, 19.538], [2.943, 6.412, 19.491], [8.289, 12.628, 19.531], [6.043, 11.43, 19.569], [3.835, 10.191, 19.514], [6.934, 15.091, 19.493], [4.749, 13.874, 19.444], [7.824, 18.778, 19.471], [5.546, 17.683, 19.465], [3.422, 16.291, 19.452], [6.502, 21.342, 19.507], [4.25, 20.068, 19.452], [5.624, 9.524, 21.384], [3.402, 8.282, 21.384], [6.956, 7.04, 21.384], [6.512, 13.249, 21.384], [4.291, 12.007, 21.384], [7.845, 10.766, 21.384], [5.179, 15.733, 21.384], [2.958, 14.491, 21.384], [6.068, 19.458, 21.384], [3.846, 18.216, 21.384], [7.401, 16.974, 21.384], [4.735, 21.941, 21.384], [8.289, 20.7, 21.384], [7.401, 8.903, 23.278], [5.179, 7.661, 23.278], [2.958, 6.42, 23.278], [8.289, 12.628, 23.278], [6.068, 11.387, 23.278], [3.846, 10.145, 23.278], [6.956, 15.112, 23.278], [4.735, 13.87, 23.278], [7.845, 18.837, 23.278], [5.624, 17.595, 23.278], [3.402, 16.354, 23.278], [6.512, 21.321, 23.278], [4.291, 20.079, 23.278]]}, "notes_on_the_results": {"warnings": ["The ceramic's highest atom, from which the height is taken, is one O that stands 0.25 Å higher than the top of the bare face. It needn't have risen alone."]}, "run_times": ["search of a film's placings with PET-MAD (132 atoms): 92 s on 16 vCPUs (Intel Xeon).", "r²SCAN+rVV10 relaxation of a slab, 5 runs (52 to 132 atoms): 41 to 1,684 s each on 16 vCPUs (AMD EPYC, Intel Xeon).", "r²SCAN+rVV10 levels of a slab (132 atoms): 176 s on 16 vCPUs (AMD EPYC)."]}